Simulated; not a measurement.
{"formula": "AgSn2SbTe4", "space_group": "P2/m", "property": "Mössbauer parameters", "of": {"nucleus": "119Sn"}, "method": {"name": "r²SCAN+rVV10", "program": "dft", "known_error": "In our tests its isomer shifts missed 27 measured ones by 0.12 mm/s on average, and its splittings were typically a quarter off, and too large for tin(II)."}, "notes": ["The parameters are for atoms at rest. Velocities are for the γ ray of 23.87 keV. The splitting has the sign of eQVzz, for the excited level's tabulated quadrupole moment Q of −132 mb (Stone, IAEA, INDC(NDS)-0833, 2021). A site's number counts its element's sites in the structure's order.", "The isomer shift is against CaSnO₃ or SnO₂, from the density at the nucleus by a straight line that is fitted to the measured shifts of 27 sites. How well it ranks similar crystals hasn't been tested.", "Spin–orbit coupling is left out, which can move the gradients at and beside Sn, Sb and Te. In our tests it moved some heavy elements' by next to nothing, and Bi's in Bi₂Se₃ by over half.", "The remaining notes are on the crystal's structure and ground state.", "r²SCAN+rVV10 puts Cu's and Ag's filled d levels too high, so such a compound's gap is typically 0.6 to 1.1 eV too narrow, and can close."], "caution": "Some of these results are doubtful; see the notes after them.", "structure": {"cell": {"a": 7.521, "b": 4.426, "c": 7.526, "beta": 109.57}, "sites": [["Ag", "1a", 0, 0, 0], ["Sn", "1e", 0.5, 0.5, 0], ["Sn", "1g", 0.5, 0, 0.5], ["Sb", "1f", 0, 0.5, 0.5], ["Te", "2m", 0.2415, 0, 0.7556], ["Te", "2n", 0.2386, 0.5, 0.2412]], "relaxed_in": "r²SCAN+rVV10", "starting_structure": "a calculated one from the Alexandria database"}, "values": {"sites": {"Sn1": {"isomer_shift_mm_per_s": 3.16, "quadrupole_splitting_mm_per_s": 0.02}, "Sn2": {"isomer_shift_mm_per_s": 3.42, "quadrupole_splitting_mm_per_s": -0.12, "Vzz_1e21_V_per_m2": 1.39, "asymmetry": 0.37, "Vzz_axis": "towards a neighbouring Te"}}, "mean_isomer_shift_mm_per_s": 3.29}, "ground_state": {"method": "r²SCAN+rVV10", "program": "dft", "energy_above_hull_meV_per_atom": 31, "magnetic_order": "none"}, "notes_on_the_results": {"notes": ["At Sn1, a coarser mesh of k-points changes the quadrupole splitting by 0.01 mm/s.", "So its gradient, in 10²¹ V/m², isn't given as a value: Vzz = −0.23 at 73° to its shortest bond (to Te) and η = 0.20.", "By Löwdin's projections, Sn1's valence shell holds 1.79 s and 2.09 p electrons, of which the p orbital along the axis of Vzz holds 0.70 electrons, and the two across it 0.69 each on average; Sn2's valence shell holds 1.88 s and 1.98 p electrons, of which the p orbital along the axis of Vzz holds 0.65 electrons, and the two across it 0.66 each on average. These counts move charge from anions to cations, so they compare only between sites with like neighbours, and to about 0.03 electron. In our tests an imbalance of under 0.2 electron followed the gradient poorly. In a few test crystals an s electron was worth about +3.6 mm/s of shift, and a p electron −0.4."]}, "run_times": {"this_property": ["r²SCAN+rVV10 single point with electric field gradients, 2 runs (8 atoms): 24 s (864 k-points) and 46 s (1,760 k-points) on 16 vCPUs (AMD EPYC).", "r²SCAN+rVV10 single point (8 atoms, 384 k-points): 17 s on 16 vCPUs (AMD EPYC).", "Together these used 23 vCPU-minutes."]}}